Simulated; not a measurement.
{"formula": "CaCuAs", "space_group": "P6_3/mmc", "property": "point defect", "of": {"defect": "Co on Cu's site"}, "method": {"name": "r²SCAN supercell at one k-point, searched from several starting structures in PBEsol, corrected for its size, and set against HSE06's band edges", "program": "VASP 6.6.1, with our DFT code for the band edges and the permittivity, and pydefect 0.10.1 for the correction", "known_error": "Twenty-nine levels of Ti to Cu, nearly all in tetrahedral semiconductors, were 0.2 eV from measured ones on average, but both in gaps of over 3.5 eV were 0.8 too high; formation energies were 0.5 eV off for Schottky and Frenkel pairs, nearly all in halides, and a like calculation of neutral oxygen vacancies was 0.8 eV off."}, "notes": ["Charges from +4 to −2 were calculated, in a supercell of 48 atoms whose images lie 10.7 Å apart. There, at one mean-value k-point, away from Γ, VASP relaxed 31 defect structures with PBEsol, and then, with r²SCAN, the best at each charge that the defect held. A relaxation stops, often at its first step in the second functional, once it is predicted to gain under 4 meV more in the first or 8 meV in the second, and that gain is counted. One that runs out of steps may have up to 50 meV left. The size correction (after Kumagai and Oba) uses a static permittivity of 20 to 22 by axis."], "caution": "Some of these results are doubtful; see the notes after them.", "structure": {"cell": {"a": 4.158, "c": 7.945}, "sites": [["Ca", "2a", 0, 0, 0], ["Cu", "2c", "1/3", "2/3", 0.25], ["As", "2d", "1/3", "2/3", 0.75]], "relaxed_in": "r²SCAN", "starting_structure": "a calculated one from the Materials Project"}, "values": {"host_band_gap_eV": 0.52, "stable_charges": [0, -1], "further_charges_may_be_stable": true, "transition_levels": [{"charges": "0/-1", "above_valence_band_eV": 0.35, "below_conduction_band_eV": 0.16}], "formation_energy_with_fermi_level_at_valence_band_top_eV": {"+1": 1.19, "0": 0.53, "-1": 0.89, "-2": 1.58}, "formation_energy_with_fermi_level_in_mid_gap_eV": 0.53, "growth_for_these_energies": {"favours_the_defect": "most", "chemical_potentials_from_elements_at_0_K_eV": {"Co": 0.0, "Cu": -0.26}, "in_equilibrium_with": ["elemental Co", "solid CaAs from the Materials Project"]}, "unpaired_electrons": {"0": 2, "-1": 1}, "capture_of_a_carrier": {"charge_before": -1, "captures": "hole", "zero_phonon_line_eV": 0.35, "relaxation_energy_eV": 0.2, "mean_phonon_energy_meV": 21, "huang_rhys_factor": 9.7, "classical_barrier_to_nonradiative_capture_eV": 0.03, "emission_peak_if_radiative_eV": null, "emission_width_at_300_K_eV": null}}, "ground_state": {"method": "r²SCAN", "program": "our DFT code", "energy_above_hull_meV_per_atom": 0, "magnetic_order": "none"}, "notes_on_the_results": {"notes": ["Aligned by the mean electrostatic potential, HSE06's valence-band top lies 0.27 eV below r²SCAN's, and its conduction-band bottom 0.12 eV above r²SCAN's, whose gap is 0.13 eV with the supercell's settings. Unless it is said below, a deep level stays put while those edges move, so its depth changes by that edge's shift.", "At a charge of 0, with two unpaired electrons and 92% of the atoms' spin on one Co, it has 3 As at 2.36 to 2.47 Å, where Cu had 3 As at 2.40 Å. At a charge of −1, with one unpaired electron and 89% of the atoms' spin on one Co, it has 3 As at 2.37 to 2.41 Å, where Cu had 3 As at 2.40 Å.", "At a charge of −1 the defect can capture a hole from the valence-band top, which frees 0.35 eV. The atoms then move, by 1.7 amu^½ Å in mass-weighted distance, and give 0.20 eV to phonons, so the emission peaks at 0.15 eV. Of that relaxation, 0.07 eV is the correction for the cell's size, mostly for the ions' polarisation beyond it. The motion and its forces are only those within the cell. By the forces that set off that motion, the phonons' mean energy is 21 meV, and so the Huang–Rhys factor is 9.7. That makes the band 0.15 eV wide at half its height in the cold, and 0.25 eV at 300 K. The two states' parabolas cross 0.03 eV up, which is the classical barrier to capture without light. Any error in HSE06's gap passes into these energies. Stiff modes rule the phonons' mean energy, so the Huang–Rhys factor is a lower bound. This isn't the light of a transition within Co's own d or f shells, which wasn't calculated. By these energies so much of what the capture frees goes to phonons that it would hardly give light, so its peak and width are only for information. In our tests in GaN, this method's emission peaks were 0.15 to 0.9 eV too low.", "Where Co has a partly filled d or f shell, its levels are less sure, since r²SCAN misplaces such a shell. At a charge of +1 a state with one unpaired electron lay lowest in PBEsol, but had some of its charge in a band. So the one that was kept, with three unpaired electrons, may be an excited state, and that charge more stable than it seems.", "At a charge of +1, where it isn't stable, the last carriers may be the band's own, which only so small a cell holds near the defect. Only the nearest neighbours are listed, so longer bonds may be left out.", "The remaining notes are on the crystal's structure and ground state.", "In r²SCAN, a gap as narrow as this crystal's is often half the real one, or less."]}, "run_times": {"this_property": ["Our DFT code, r²SCAN single point (6 atoms, 108 k-points): 4 s on 4 vCPUs (AMD EPYC).", "Our DFT code, HSE06 single point with band energies (6 atoms, 196 k-points, bands at 2 k-points): 40 s on 16 vCPUs (AMD EPYC).", "Our DFT code, r²SCAN single point with band energies (6 atoms, 196 k-points, bands at 4 k-points): 6 s on 4 vCPUs (AMD EPYC).", "Our DFT code, r²SCAN DFPT Γ-point phonons, permittivity and Born charges with their ground state (6 atoms, 256 k-points, further k-points of its own for the field's response): 41 s on 16 vCPUs (AMD EPYC).", "pydefect, finite-size charge corrections, 29 runs: 2 to 3 s each on 4 vCPUs, summing to 66 s.", "Its runs, timed or not, include those on the perfect crystal, and any on an element, but not those behind its hull of competing phases."]}}